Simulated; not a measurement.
{"formula": "Mg2ZnIn", "space_group": "I4/mmm", "property": "relaxed structure and formation energy", "method": {"name": "r²SCAN", "program": "dft", "known_error": "On alloys and other crystals with few anions or none in our tests, it missed measured formation enthalpies by 0.05 eV per atom and volumes by 1.5% on average. Its competing phases and elements may have used any of our builds. Put on one zero, their energies agreed within 0.13 meV per atom in nine of ten, but about one magnetic run in fifty ended in another state."}, "notes": ["A learned potential took the relaxation's first steps, and DFT finished it. No distortion of lower symmetry was looked for, except any that an order of spins or orbitals brings, so the crystal may be unstable against one.", "The hull is built from a list of measured and predicted phases of these elements, in the same method. Most of those were relaxed by a learned potential and then loosely by DFT, which in a few left the potential's cell as it was.", "The states at the Fermi level are averaged over about 0.1 eV.", "The formation energy is relative to hcp Mg, hcp Zn and tetragonal In."], "structure": {"cell": {"a": 4.351, "c": 8.465}, "sites": [["Mg", "4d", 0, 0.5, 0.25], ["Zn", "2a", 0, 0, 0], ["In", "2b", 0, 0, 0.5]], "relaxed_in": "r²SCAN", "before_relaxation": {"source": "a calculated one from the Alexandria database", "space_group": "I4/mmm", "cell": {"a": 4.361, "c": 8.7}, "sites": [["Mg", "4d", 0, 0.5, 0.25], ["Zn", "2a", 0, 0, 0], ["In", "2b", 0, 0, 0.5]]}}, "values": {"formation_energy_eV_per_atom": -0.075, "energy_above_hull_meV_per_atom": 69, "cohesive_energy_eV_per_atom": 1.9, "band_gap_eV": 0.0, "states_at_fermi_level_per_eV_per_atom": 0.35, "unenhanced_sommerfeld_coefficient_mJ_per_K2_per_mol_of_atoms": 0.82, "density_g_per_cm3": 4.74, "volume_Å3_per_atom": 20.03, "magnetic_order": "none", "dimensions_of_bonding": 3, "is_polar": false, "nearest_neighbours_Å": {"Mg–In": 3.04, "Mg–Zn": 3.04}, "neighbours": {"Mg": "4 Zn at 3.04 Å, 4 In at 3.04 Å and 4 Mg at 3.08 Å [cuboctahedron]", "Zn": "8 Mg at 3.04 Å and 4 In at 3.08 Å [cuboctahedron]", "In": "8 Mg at 3.04 Å and 4 Zn at 3.08 Å [cuboctahedron]"}, "lowest_mixture_of_other_formulas": [{"formula": "Mg2In", "space_group": "P-62m", "share_of_atoms": 0.375, "formation_energy_eV_per_atom": -0.13, "structure_is_from": "the Materials Project"}, {"formula": "MgZn2", "space_group": "P6_3/mmc", "share_of_atoms": 0.375, "formation_energy_eV_per_atom": -0.165, "structure_is_from": "the Materials Project"}, {"formula": "MgIn", "space_group": "P4/mmm", "share_of_atoms": 0.25, "formation_energy_eV_per_atom": -0.136, "structure_is_from": "the Materials Project"}], "energy_above_that_mixture_meV_per_atom": 69}, "notes_on_the_results": {"notes": ["Another structure of this formula, one from Alexandria in space group P4/mmm, lies 14 meV per atom below the crystal. That structure has a formation energy of −0.089 eV per atom and 20.1 Å³ per atom, and is listed with 4 atoms in its primitive cell. On its own mesh of k-points, that structure's gap is zero in r²SCAN.", "No lower state came from starting with parallel or opposed spins."]}, "run_times": {"relaxation_and_ground_state": ["The learned potential PET-MAD, first guess at the structure, which DFT may not use (4 atoms): 13 s on 4 vCPUs (AMD EPYC).", "r²SCAN single point, 7 runs: from 5 s (4 atoms, 128 k-points, spin-polarised) to 46 s (4 atoms, 432 k-points, spin-polarised, light settings) on 4 vCPUs (Intel Xeon), summing to 91 s.", "r²SCAN single point (8 atoms, 256 k-points, spin-polarised, light settings): 9 s on 16 vCPUs (Intel Xeon).", "r²SCAN relaxation (4 atoms, 432 k-points, 4 steps): 7 s on 4 vCPUs (Intel Xeon).", "r²SCAN relaxation (4 atoms, 15×15×15 k-mesh, 6 steps): 10 s on 16 vCPUs (Intel Xeon).", "r²SCAN single point with band energies (4 atoms, 600 k-points, bands at 307 k-points): 20 s on 4 vCPUs (Intel Xeon).", "Together these used 14 vCPU-minutes."]}}